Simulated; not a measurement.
{"step": "CCHCHCHC* → CHCHCHC* + C*", "covered_by": "N*, 4 in the cell, or 4.0 a nm²", "face": "Rh(111)", "about": "Part of a network of reactions for the thermal atomic layer deposition of Rh on itself. The slab was cut from the crystal at rev-vdW-DF2's lattice (a = 3.811 Å), and is 6.6 Å thick, with its lowest 50% of atoms held. In rev-vdW-DF2's tests of this slab with Cl, CO and an adatom, a finer k-mesh than the energies' moved an energy of adsorption by up to 0.01 eV (0.6%), a wider cell (where the site was the same) by 0.04 eV (2.1%), and more held layers by 0.06 eV (3.0%), where the percentages are of those energies' mean size. The clean slab has no moment in rev-vdW-DF2, but r²SCAN+rVV10 has a magnetic state that is 3 meV an atom lower, which isn't used.", "method": "Plane-wave PAW DFT in our DFT code. rev-vdW-DF2 made the structures and vibrations, from starts that learned potentials proposed, and r²SCAN+rVV10, optB88-vdW and RPBE are single points on those structures. optB88-vdW is close kin to rev-vdW-DF2, so their agreement shows little. RPBE has no dispersion, so it binds large fragments too weakly, to the slab and to each other. A star marks what is adsorbed. Energies are electronic, with no zero-point energy unless they say so. PET-MAD ran with D3 dispersion. The slab is Rh64, with its lowest 32 atoms held, in a cell of 1.01 nm² by 25 Å, with a dipole correction. Its k-mesh is 2×2 shifted for structures and 3×3 shifted for energies, which are extrapolated from a Gaussian smearing of 0.2 eV. Each energy had a search for lower electronic states. rev-vdW-DF2's also tested for a magnet, and the other methods have spin only where it found one. In a bond or a structure the slab's atoms are marked (s) and the layer's (l), and z is from the slab's highest atom under the layer alone. Atoms count as bonded within 1.22 times the sum of their covalent radii plus 0.1 Å, and hollows of different stacking aren't told apart. Wavenumbers are with the slab held still, so by the reduced mass the stretch of a bond to one of its atoms is too low, by up to about half where that atom is much the lighter. The layer is held still too, so the stretch of a heavy atom's bond to one of its light atoms can be several times too low. The layer's copies are spectators, and whatever the equation names is added to them. Every structure has that same count, which stay whole on the slab but are arranged anew, and its energy is taken against the layer alone, as its own search arranged it, which needn't be the lowest way. What is added can squeeze the spectators into the rest of a small cell, which can cost more than on a wide face at this coverage. Only a metal atom that is added, bare or in a complex, may bond to spectators, and not if one of its ligands is their like. Any other bond to one counts as another species, and so as another step. Whether such a layer would form, or last at a process's temperature, isn't tested here. Each reactant and product is at its lowest found, in a cell of its own with the whole layer.", "the_layer_alone_in_rev-vdW-DF2": {"copies_by_their_bonds": {"N to 3 Rh": 4}}, "search": "The learned potential PET-MAD began 18 scans and 40 guesses with the bonds half made, tried tops in 64 further arrangements of the spectators, and refined the lowest. DFT tried 3 of its lowest paths, and a lower one may exist. Moves between sites, of the spectators too, are taken to be faster than the step.", "known_errors": ["Against 15 barriers of small molecules on Ru, Rh, Ir and NiAl, derived from measurements (three are those of functionals that match molecular beams, one of them RPBE), the mean absolute error was 0.41 eV (46% of the mean size) in rev-vdW-DF2, 0.50 (55%) in r²SCAN+rVV10, 0.35 (39%) in optB88-vdW and 0.16 (18%) in RPBE. On average rev-vdW-DF2 put the 7 from the gas 0.56 eV (77%) too low, the 5 splittings on the surface 0.29 eV (31%) too low and the 3 recombinations 0.28 eV (22%) too high. In rev-vdW-DF2, 29 differences between them of over 0.2 eV (0.87 on average) were 58% off, and 86% had the right sign. So rev-vdW-DF2 missed our pass mark (0.2 eV and 25%, with differences under 50% off and 85% right in sign). RPBE met it. Trends between faces are barely tested. No measured case had a halogen, a precursor or a large ligand, or was on Mo or a silicide.", "That check is of clean faces. Among spectators only two values were checked, water's binding among O on Ru and CO's barrier to burning among O on Rh (with 0.44 of a layer, against the measured 0.5), and the mean absolute error was 0.18 eV (20% of the mean size) in rev-vdW-DF2, 0.33 (37%) in r²SCAN+rVV10, 0.18 (21%) in optB88-vdW and 0.27 (30%) in RPBE. These are too few for a pass.", "A lower arrangement may exist. A fragment that is no step's reactant has seldom had such a start.", "Of 161 random states and tops on covered faces, a search twice as long from another seed found one lower by over 0.1 eV for 29 (18%), by 1.12 eV at most, and only a higher one for 25. It found one for 1 of the 2 that had none.", "In 14 random cases with no spin in the narrower cells, VASP's r²SCAN+rVV10 gave the saddles' heights over their two ends within 0.008 eV of this program's on average (1.0% of their mean size), and 0.04 eV at worst."], "outcome": "The top is a saddle that was converged on DFT's forces, with a negative curvature along its mode. DFT relaxations from its two sides gave the structures before and after it. Those could stop at 0.05 eV/Å, so either may be a shelf and no true minimum.", "top_above_the_reactants_eV": {"covered": {"rev-vdW-DF2": 1.76, "r²SCAN+rVV10": 1.71, "optB88-vdW": 1.82, "RPBE": 1.98, "range": "0.27 eV, 15% of their mean size (0.11 eV without RPBE)"}, "clean": {"rev-vdW-DF2": 1.68, "r²SCAN+rVV10": 1.68, "optB88-vdW": 1.69, "RPBE": 1.72}}, "top_above_the_products_eV": {"covered": {"rev-vdW-DF2": 0.77, "r²SCAN+rVV10": 0.88, "optB88-vdW": 0.67, "RPBE": 0.73, "range": "0.21 eV, 28% of their mean size (0.21 eV without RPBE)"}, "clean": {"rev-vdW-DF2": 1.1, "r²SCAN+rVV10": 1.24, "optB88-vdW": 0.98, "RPBE": 0.96}}, "reaction_energy_eV": {"covered": {"rev-vdW-DF2": 0.99, "r²SCAN+rVV10": 0.83, "optB88-vdW": 1.15, "RPBE": 1.25, "range": "0.42 eV, 40% of their mean size (0.32 eV without RPBE)", "signs": "agree"}, "clean": {"rev-vdW-DF2": 0.58, "r²SCAN+rVV10": 0.44, "optB88-vdW": 0.71, "RPBE": 0.76}}, "rise_of_the_top_from_the_clean_face_eV": {"rev-vdW-DF2": 0.7, "r²SCAN+rVV10": 0.8, "optB88-vdW": 0.65, "RPBE": 0.65, "range": "0.15 eV, 21% of their mean size (0.15 eV without RPBE)", "signs": "agree"}, "rates": {"about": "By transition-state theory, at kT/h over the highest in free energy of the top and the two sides, with no tunnelling, diffusion or count of equivalent paths. Where two fragments meet, a constant is per site, and is to be multiplied by both coverages. The adsorbate's atoms vibrate harmonically on a rigid slab, with imaginary modes and those under 50 cm⁻¹ raised to that, which understates the entropy of what is loosely bound. They leave out the layer's own vibrations and the entropy of its arrangements.", "°C": [200, 300, 400], "forward": {"rev-vdW-DF2_zero_point_change_to_the_top_eV": -0.06, "rev-vdW-DF2_prefactor_over_the_top_at_300_°C_per_s": "2.5e+12", "log10_rate_constant_per_s": {"rev-vdW-DF2": [-5.7, -2.5, -0.3], "r²SCAN+rVV10": [-5.2, -2.1, 0.1], "optB88-vdW": [-6.4, -3.1, -0.7], "RPBE": [-8.1, -4.5, -1.9], "range": [2.9, 2.4, 2.0], "range_without_RPBE": [1.2, 1.0, 0.8]}}, "backward": {"rev-vdW-DF2_zero_point_change_to_the_top_eV": 0.02, "rev-vdW-DF2_prefactor_over_the_top_at_300_°C_per_s": "7.3e+12", "log10_rate_constant_per_s": {"rev-vdW-DF2": [4.5, 6.0, 7.0], "r²SCAN+rVV10": [3.2, 4.9, 6.1], "optB88-vdW": [5.5, 6.8, 7.7], "RPBE": [4.9, 6.3, 7.3], "range": [2.3, 1.9, 1.6], "range_without_RPBE": [2.3, 1.9, 1.6]}}}, "in_rev-vdW-DF2": {"apart": {"CCHCHCHC*": "C to 3 Rh (×2)", "C*": "C to 3 Rh", "CHCHCHC*": "C to 3 Rh (×2); C to 1 Rh (×2)"}, "along_the_path": {"before": {"eV_against_the_top_on_the_structures_mesh": -1.78, "parting_C1–C2_Å": 1.42, "bonded": "C to 3 Rh (×2); C to 1 Rh (×2)"}, "top": {"eV_against_the_top_on_the_structures_mesh": 0.0, "parting_C1–C2_Å": 2.38, "bonded": "C to 3 Rh (×2); C to 1 Rh (×2)"}, "after": {"eV_against_the_top_on_the_structures_mesh": -0.3, "parting_C1–C2_Å": 2.9, "bonded": "C to 3 Rh (×2); C to 2 Rh; C to 1 Rh (×2)"}}, "at_the_top": {"bonds_to_the_slab_Å": {"C1–Rh(s)": [1.84, 1.93, 1.98], "C2–Rh(s)": [2.03], "C6–Rh(s)": [2.28], "C8–Rh(s)": [1.96, 1.98, 2.03]}, "own_bonds_Å": {"C2–H3": 1.09, "C2–C4": 1.37, "C4–H5": 1.1, "C4–C6": 1.45, "C6–H7": 1.1, "C6–C8": 1.42}, "bader_charge_e": -0.63, "bader_charges_e": {"C1": -0.33, "C2": -0.14, "H3": 0.07, "C4": 0.01, "H5": 0.06, "C6": -0.05, "H7": 0.07, "C8": -0.31}, "work_function_eV": {"the_layer_alone": 5.8, "with_it": 5.28}, "wavenumbers_cm-1": "124i 193 208 330 351 407 464 476 514 553 602 676 736 850 886 956 1112 1182 1248 1336 1458 3012 3027 3053", "to_the_nearest_spectators_Å": ["H7–N(l) 3.42", "H3–N(l) 3.49", "C2–N(l) 3.73"], "structure_Å": "C1 0.00 0.00 1.07; C2 -1.54 -1.52 2.05; H3 -2.33 -1.01 2.61; C4 -0.75 -2.42 2.70; H5 -1.04 -2.72 3.71; C6 0.42 -3.09 2.16; H7 0.76 -3.98 2.71; C8 1.33 -2.57 1.21; Rh(s) -1.41 -0.98 0.10; Rh(s) 1.35 -0.95 0.07; Rh(s) 0.00 1.47 -0.04; Rh(s) -0.05 -3.37 -0.05; Rh(s) 2.70 -3.27 0.00; N(l) 2.65 -6.39 1.18; N(l) -5.38 -0.31 1.08; N(l) -4.11 -4.08 1.17"}}, "run_times": ["a search for a fragment's layers with the learned potential PET-MAD (84 atoms): 974 s on 16 vCPUs (AMD EPYC).", "anneals by molecular dynamics, and relaxations with a learned potential, and not DFT (68 atoms): 95 s on one shared H100.", "relaxations with a learned potential, and not DFT (68 atoms): 1 s on one shared H100.", "rev-vdW-DF2 relaxation of a slab in our DFT code, 4 runs (68 atoms): 28 to 37 s each on 16 vCPUs (AMD EPYC).", "rev-vdW-DF2 single point on a slab in our DFT code, with a search for lower electronic states, 4 runs (68 to 76 atoms): 26 to 1,025 s each on 16 vCPUs (AMD EPYC, Intel Xeon).", "a search for a fragment's poses with the learned potential PET-MAD (72 atoms): 405 s on 16 vCPUs (AMD EPYC).", "a search for a step's saddles with the learned potential PET-MAD, 2 runs (72 to 76 atoms): 404 to 781 s each on 16 vCPUs (AMD EPYC, Intel Xeon).", "a search for a fragment's poses among spectators with the learned potential PET-MAD (76 atoms): 178 s on 16 vCPUs (AMD EPYC).", "rev-vdW-DF2 search for a saddle and its ends in our DFT code, with the learned potential PET-MAD choosing the steps (76 atoms): 2,163 s on 16 vCPUs (Intel Xeon).", "r²SCAN+rVV10 single point on a slab in our DFT code, with a search for lower electronic states, 2 runs (68 to 76 atoms): 151 to 455 s each on 16 vCPUs (AMD EPYC, Intel Xeon).", "optB88-vdW single point on a slab in our DFT code, with a search for lower electronic states, 2 runs (68 to 76 atoms): 60 to 71 s each on 16 vCPUs (AMD EPYC, Intel Xeon).", "RPBE single point on a slab in our DFT code, with a search for lower electronic states, 2 runs (68 to 76 atoms): 51 to 93 s each on 16 vCPUs (AMD EPYC, Intel Xeon).", "rev-vdW-DF2 force constants of an adsorbate by finite differences in our DFT code, 2 runs (76 atoms): 595 to 631 s each on 16 vCPUs (AMD EPYC, Intel Xeon)."]}